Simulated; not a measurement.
{"formula": "Ga4SnO7", "space_group": "Pmn2_1", "property": "phonon spectrum", "method": {"name": "harmonic phonons by finite displacements in r²SCAN", "program": "The DFT code for the forces and phonopy 4.13 for the interpolation, with our own scripts for the force constants and sums", "known_error": "In our tests of r²SCAN on insulators without moments, the highest optical frequency at Γ, without any longitudinal shift, was typically 1.3% from the measured one (91 crystals) and the entropy at 298 K 1.2% (62), with nine in ten within about 6 and 4%, but one soft polar mode was 30% too low."}, "notes": ["The force constants are from frozen waves at 8 distinct wavevectors, on a superlattice that is at least 10 Å across.", "The LO–TO splitting is from Born charges and ε∞ found by perturbation theory with r²SCAN.", "The optical frequencies at Γ are without the shift of the longitudinal modes.", "The sums over the modes are given whether or not the crystal survives to each temperature, and leave out anharmonicity and thermal expansion.", "An instability between the calculated wavevectors could be missed, as could a weak one to a uniform strain.", "The Debye temperature is that of a Debye spectrum with the same mean frequency, and can lie far from the usual one, which rests on the sound waves.", "The dispersion's lines are in the reciprocal axes of the conventional cell, and run from Γ up to the wave that doubles the primitive cell. A point with * is interpolated, which is least sure for the lowest branches, and can make a real mode imaginary. At ζ = 0 the longitudinal modes have their shift for that direction.", "Wavevectors q are in the reciprocal axes of the conventional cell.", "The values leave out spin–orbit coupling.", "The remaining notes are on the crystal's structure and ground state.", "The gap in r²SCAN is typically 20 to 30% too narrow, by our tests."], "structure": {"cell": {"a": 12.953, "b": 5.329, "c": 5.065}, "sites": [["Ga", "4b", 0.1195, 0.1704, 0], ["Ga", "4b", 0.2441, 0.681, 0.0185], ["Sn", "2a", 0, 0.6689, 0.3467], ["O", "2a", 0, 0.329, 0.1061], ["O", "4b", 0.1188, 0.8344, 0.0965], ["O", "4b", 0.1425, 0.1784, 0.651], ["O", "4b", 0.2253, 0.3591, 0.1608]], "relaxed_in": "r²SCAN", "starting_structure": "a calculated one from the Alexandria database"}, "values": {"has_imaginary_modes": false, "highest_frequency_cm-1": 839, "optical_frequencies_at_gamma_cm-1": [36, 64, 72, 79, 97, 105, 108, 110, 117, 118, 130, 130, 136, 141, 147, 153, 153, 165, 167, 173, 195, 201, 209, 214, 219, 241, 243, 245, 253, 256, 264, 273, 281, 285, 286, 297, 304, 307, 314, 342, 355, 508, 512, 514, 516, 522, 538, 541, 567, 585, 590, 593, 601, 604, 610, 617, 619, 634, 663, 670, 674, 679, 696, 706, 714, 809, 812, 814, 834], "highest_longitudinal_frequency_at_gamma_cm-1": 839, "frequencies_at_zone_boundary_cm-1": {"q = (1/2, 0, 0)": [25, 25, 34, 34, 56, 56, 94, 94, 98, 98, 111, 111, 127, 127, 136, 136, 152, 152, 154, 154, 166, 166, 186, 186, 200, 200, 225, 225, 230, 230, 256, 256, 267, 267, 269, 269, 292, 292, 300, 300, 309, 309, 353, 353, 512, 512, 515, 515, 540, 540, 571, 571, 589, 589, 598, 598, 607, 607, 618, 618, 666, 666, 673, 673, 694, 694, 715, 715, 810, 810, 833, 833], "q = (0, 1/2, 0)": [42, 60, 62, 66, 76, 76, 79, 84, 98, 101, 106, 109, 111, 117, 137, 145, 151, 152, 162, 171, 175, 183, 186, 187, 195, 201, 213, 218, 235, 240, 240, 242, 260, 260, 260, 276, 277, 302, 303, 305, 307, 322, 344, 361, 502, 505, 508, 518, 524, 530, 536, 539, 603, 608, 615, 615, 619, 620, 634, 639, 642, 663, 675, 675, 685, 700, 713, 718, 806, 812, 815, 824], "q = (1/2, 0, 1/2)": [48, 48, 55, 55, 80, 80, 83, 83, 103, 103, 113, 113, 119, 119, 132, 132, 139, 139, 148, 148, 163, 163, 181, 181, 207, 207, 218, 218, 237, 237, 245, 245, 245, 245, 269, 269, 284, 284, 294, 294, 345, 345, 355, 355, 511, 511, 519, 519, 531, 531, 543, 543, 595, 595, 601, 601, 614, 614, 631, 631, 646, 646, 671, 671, 694, 694, 711, 711, 822, 822, 833, 833], "q = (1/2, 1/2, 0)": [49, 49, 65, 65, 81, 81, 88, 88, 91, 91, 107, 107, 113, 113, 143, 143, 145, 145, 168, 168, 185, 185, 187, 187, 197, 197, 219, 219, 232, 232, 243, 243, 251, 251, 272, 272, 291, 291, 304, 304, 316, 316, 354, 354, 502, 502, 515, 515, 524, 524, 539, 539, 607, 607, 610, 610, 622, 622, 639, 639, 648, 648, 678, 678, 691, 691, 717, 717, 808, 808, 820, 820], "q = (0, 0, 1/2)": [54, 54, 57, 57, 72, 72, 81, 81, 103, 103, 112, 112, 123, 123, 129, 129, 141, 141, 154, 154, 162, 162, 174, 174, 207, 207, 224, 224, 234, 234, 239, 239, 247, 247, 274, 274, 282, 282, 295, 295, 346, 346, 355, 355, 512, 512, 516, 516, 536, 536, 540, 540, 596, 596, 600, 600, 616, 616, 628, 628, 650, 650, 669, 669, 696, 696, 710, 710, 822, 822, 833, 833], "q = (1/2, 1/2, 1/2)": [65, 65, 82, 82, 85, 85, 100, 100, 107, 107, 115, 115, 127, 127, 134, 134, 141, 141, 151, 151, 164, 164, 177, 177, 201, 201, 204, 204, 220, 220, 229, 229, 238, 238, 258, 258, 287, 287, 313, 313, 358, 358, 363, 363, 510, 510, 513, 513, 538, 538, 551, 551, 601, 601, 604, 604, 613, 613, 626, 626, 635, 635, 668, 668, 702, 702, 714, 714, 820, 820, 827, 827], "q = (0, 1/2, 1/2)": [74, 74, 79, 79, 85, 85, 91, 91, 112, 112, 113, 113, 127, 127, 132, 132, 141, 141, 152, 152, 167, 167, 176, 176, 200, 200, 204, 204, 224, 224, 226, 226, 238, 238, 257, 257, 285, 285, 316, 316, 355, 355, 364, 364, 511, 511, 512, 512, 544, 544, 545, 545, 603, 603, 603, 603, 614, 614, 622, 622, 638, 638, 667, 667, 703, 703, 713, 713, 819, 819, 828, 828]}, "dispersion_cm-1": {"(ζ, 0, 0)": {"ζ = 0": [0, 0, 0, 36, 65, 72, 79, 97, 108, 110, 112, 117, 118, 130, 130, 139, 141, 147, 153, 159, 165, 167, 173, 195, 203, 209, 214, 219, 241, 243, 245, 256, 260, 264, 273, 281, 285, 291, 297, 304, 307, 314, 350, 355, 512, 512, 514, 516, 538, 541, 567, 577, 585, 593, 593, 601, 604, 609, 617, 619, 663, 670, 672, 674, 691, 696, 714, 716, 809, 812, 832, 834], "ζ = 1/4*": [13, 17, 29, 33, 51, 74, 84, 97, 102, 105, 108, 114, 125, 129, 135, 137, 145, 151, 153, 157, 165, 167, 176, 195, 199, 205, 219, 221, 234, 239, 250, 259, 262, 264, 271, 276, 290, 291, 297, 305, 306, 312, 351, 354, 512, 512, 514, 515, 539, 541, 568, 575, 587, 592, 595, 601, 604, 609, 617, 618, 664, 669, 672, 674, 692, 695, 715, 716, 809, 812, 833, 834], "ζ = 1/2": [25, 25, 34, 34, 56, 56, 94, 94, 98, 98, 111, 111, 127, 127, 136, 136, 152, 152, 154, 154, 166, 166, 186, 186, 200, 200, 225, 225, 230, 230, 256, 256, 267, 267, 269, 269, 292, 292, 300, 300, 309, 309, 353, 353, 512, 512, 515, 515, 540, 540, 571, 571, 589, 589, 598, 598, 607, 607, 618, 618, 666, 666, 673, 673, 694, 694, 715, 715, 810, 810, 833, 833]}, "(0, ζ, 0)": {"ζ = 0": [0, 0, 0, 36, 64, 72, 79, 97, 105, 108, 114, 118, 119, 130, 130, 136, 147, 152, 153, 153, 165, 171, 173, 195, 201, 209, 219, 228, 241, 243, 245, 253, 259, 273, 277, 281, 286, 287, 304, 304, 307, 314, 342, 360, 508, 514, 515, 516, 522, 538, 566, 567, 585, 590, 596, 601, 609, 617, 619, 635, 663, 670, 673, 679, 695, 699, 706, 714, 809, 812, 814, 837], "ζ = 1/4*": [26, 40, 46, 62, 67, 72, 76, 93, 101, 105, 111, 116, 124, 128, 134, 135, 140, 150, 154, 157, 166, 171, 187, 192, 193, 215, 220, 230, 230, 241, 245, 252, 257, 264, 270, 275, 285, 296, 297, 305, 309, 318, 344, 361, 506, 509, 513, 516, 523, 532, 547, 548, 600, 600, 605, 608, 618, 620, 621, 636, 660, 661, 676, 678, 690, 700, 709, 717, 807, 812, 814, 830], "ζ = 1/2": [42, 60, 62, 66, 76, 76, 79, 84, 98, 101, 106, 109, 111, 117, 137, 145, 151, 152, 162, 171, 175, 183, 186, 187, 195, 201, 213, 218, 235, 240, 240, 242, 260, 260, 260, 276, 277, 302, 303, 305, 307, 322, 344, 361, 502, 505, 508, 518, 524, 530, 536, 539, 603, 608, 615, 615, 619, 620, 634, 639, 642, 663, 675, 675, 685, 700, 713, 718, 806, 812, 815, 824]}, "(0, 0, ζ)": {"ζ = 0": [0, 0, 0, 36, 64, 72, 79, 97, 105, 109, 110, 117, 118, 130, 130, 136, 141, 147, 153, 153, 165, 167, 173, 197, 201, 209, 214, 219, 242, 243, 245, 253, 256, 264, 281, 285, 286, 297, 303, 304, 310, 314, 342, 355, 508, 512, 514, 522, 524, 541, 544, 567, 590, 593, 601, 604, 604, 610, 617, 635, 663, 670, 674, 679, 687, 696, 706, 714, 809, 814, 834, 839], "ζ = 1/4*": [27, 29, 62, 67, 68, 68, 69, 86, 105, 105, 107, 116, 120, 128, 132, 133, 138, 145, 152, 153, 162, 166, 168, 191, 194, 208, 219, 226, 239, 240, 242, 249, 256, 265, 266, 278, 285, 289, 291, 305, 319, 334, 351, 359, 511, 511, 518, 519, 525, 538, 543, 554, 594, 594, 600, 601, 610, 613, 623, 632, 658, 662, 666, 675, 693, 697, 708, 710, 817, 817, 831, 837], "ζ = 1/2": [54, 54, 57, 57, 72, 72, 81, 81, 103, 103, 112, 112, 123, 123, 129, 129, 141, 141, 154, 154, 162, 162, 174, 174, 207, 207, 224, 224, 234, 234, 239, 239, 247, 247, 274, 274, 282, 282, 295, 295, 346, 346, 355, 355, 512, 512, 516, 516, 536, 536, 540, 540, 596, 596, 600, 600, 616, 616, 628, 628, 650, 650, 669, 669, 696, 696, 710, 710, 822, 822, 833, 833]}}, "density_of_states": {"bin_width_cm-1": 50, "percent_of_modes": [2, 10, 13, 9, 11, 8, 5, 3, 0, 0, 11, 2, 11, 7, 3, 0, 6]}, "mean_frequency_cm-1": 361, "mean_frequency_by_element_cm-1": {"Ga": 248, "Sn": 122, "O": 460}, "debye_temperature_of_the_mean_frequency_K": 693, "widest_gap_cm-1": 133, "branch_groups": [{"branches": 44, "range_cm-1": [0, 369], "kinetic_energy_percent": {"Ga": 47, "O": 40, "Sn": 14}}, {"branches": 8, "range_cm-1": [502, 577], "kinetic_energy_percent": {"O": 80, "Ga": 20}}, {"branches": 12, "range_cm-1": [585, 679], "kinetic_energy_percent": {"O": 90, "Ga": 10}}, {"branches": 4, "range_cm-1": [685, 718], "kinetic_energy_percent": {"O": 92}}, {"branches": 4, "range_cm-1": [806, 839], "kinetic_energy_percent": {"O": 91}}], "zero_point_energy_meV_per_atom": 67.2, "vibrational_free_energy_meV_per_atom": {"50 K": 67, "100 K": 65, "200 K": 53, "298 K": 35, "600 K": -58, "1000 K": -236}, "vibrational_entropy_J_per_K_mol_atoms": {"50 K": 2.1, "100 K": 6.5, "200 K": 14.9, "298 K": 21.7, "600 K": 36.4, "1000 K": 48.5}, "isochoric_heat_capacity_J_per_K_mol_atoms": {"50 K": 4.0, "100 K": 9.0, "200 K": 15.2, "298 K": 18.8, "600 K": 22.9, "1000 K": 24.2}, "isochoric_specific_heat_at_298_K_J_per_g_K": 0.442, "mean_on_site_force_constant_N_per_m": {"Ga": 376, "Sn": 146, "O": 251}, "rms_displacement_along_one_axis_at_298_K_Å": {"Ga": 0.09, "Sn": 0.1, "O": 0.112}, "rms_displacement_along_one_axis_at_0_K_Å": {"Ga": 0.04, "Sn": 0.04, "O": 0.061}, "rms_displacement_by_axis_at_298_K_Å": {"Ga": {"a": 0.087, "b": 0.086, "c": 0.098}, "Sn": {"a": 0.098, "b": 0.102, "c": 0.1}, "O": {"a": 0.107, "b": 0.114, "c": 0.114}}}, "ground_state": {"method": "r²SCAN", "program": "dft", "energy_above_hull_meV_per_atom": 95, "magnetic_order": "none"}, "notes_on_the_results": {"notes": ["The zone's boundary is listed only where a wave doubles the cell. The softest mode there has 57% of its kinetic energy on Ga, 22% on O and 21% on Sn, and moves the atoms mostly along c."]}, "run_times": {"this_property": ["r²SCAN single point (24 atoms, 64 k-points): 51 s on 4 vCPUs (AMD EPYC).", "r²SCAN single point, 167 runs: from 14 s (24 atoms, 64 k-points) to 71 s (48 atoms, 32 k-points) on 16 vCPUs, summing to 92 min.", "r²SCAN DFPT permittivity and Born charges with their ground state (24 atoms, 36 k-points, further k-points of its own for the field's response): 29 s on 16 vCPUs (AMD EPYC).", "phonopy, phonon spectrum and thermal properties from given force constants (24 atoms): 5 s on 4 vCPUs (AMD EPYC).", "phonopy, phonon density of states from given force constants (24 atoms): 3 s on 4 vCPUs (AMD EPYC).", "phonopy, phonon dispersion from given force constants (24 atoms): 2 s on 4 vCPUs (AMD EPYC).", "Together these used 25 vCPU-hours."]}}